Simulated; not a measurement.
{"formula": "EuPaN2", "space_group": "R-3m", "property": "magnetic ground state among collinear orders", "method": {"name": "r²SCAN", "program": "dft", "known_error": "On compounds whose moments are Eu's in our tests, it told rightly whether a magnet has a net moment or is an antiferromagnet in 40 of 65, gave a net moment to 25 of the 51 antiferromagnets, and gave moments to all 6 that have no magnetic order. Its competing phases and elements may have used any of our builds. Put on one zero, their energies agreed within 0.13 meV per atom in nine of ten, but about one magnetic run in fifty ended in another state."}, "notes": ["The moments are spins alone, and a site's is that within a sphere whose radius is about 0.4 of its atom's shortest bond.", "The values with spin–orbit coupling rest on a further run, with no atom moved and the spins started along c. All the others leave it out.", "Few compounds of Pa have been made, so a missing competing phase is likelier than usual.", "r²SCAN can make the volume of a compound of divalent Eu 5% too small.", "r²SCAN can choose the wrong magnetic order in a metal."], "caution": "Some of these results are doubtful; see the notes after them.", "structure": {"cell": {"a": 3.579, "c": 17.448}, "sites": [["Eu", "3a", 0, 0, 0], ["Pa", "3b", 0, 0, 0.5], ["N", "6c", 0, 0, 0.2332]], "relaxed_in": "r²SCAN", "starting_structure": "a calculated one from the Alexandria database"}, "values": {"magnetic_order": "antiferromagnetic", "kind_of_order_is_decided_in_this_method": true, "net_moment_μB_per_formula_unit": 0.0, "site_moments_μB": {"Eu": [6.72, -6.72], "N": [0.07, -0.07]}, "with_spin_orbit": {"sizes_of_spin_moments_μB": {"Eu": 6.68}}, "without_it_on_the_same_k_points": {"sizes_of_spin_moments_μB": {"Eu": 6.72}}, "list_of_orders": [{"order": "the ground state's order (spins opposed in none of the Eu–Eu pairs at 3.57 Å and half at 6.19 Å)", "energy_meV_per_magnetic_atom": -40}, {"order": "spins opposed in 1/3 of the Eu–Eu pairs at 3.57 Å and 3/4 at 6.19 Å", "energy_meV_per_magnetic_atom": -17.0}, {"order": "parallel spins", "energy_meV_per_magnetic_atom": 0}, {"order": "spins opposed in 2/3 of the Eu–Eu pairs at 3.57 Å and 1/3 at 6.19 Å", "energy_meV_per_magnetic_atom": 27}]}, "ground_state": {"method": "r²SCAN", "program": "dft", "energy_above_hull_meV_per_atom": 0}, "notes_on_the_results": {"notes": ["By their coarse meshes of k-points, the list's energies can be several meV off.", "Spins are parallel out to 3.58 Å, and opposed in all of the Eu–Eu pairs at 6.17 Å and in none at 6.20 Å. The spins form alternating (001) layers, 5.8 Å apart.", "This is the lowest state found from 11 collinear starts. The list's distances and energies, per Eu, are from rougher runs with fewer k-points, on the structure relaxed from parallel spins. With the two compared states relaxed and with the full k-points, this state lies 38 meV per Eu below parallel spins. The list leaves out further states, from +28 up.", "r²SCAN puts europium's filled 4f states too high, which often closes a gap. In that functional the crystal's electrons nearly fill whole bands, so the real one may well be a semiconductor. DFT can miss strong correlation in the 5f bands of protactinium, so the real states at the Fermi level may be quite different."]}}